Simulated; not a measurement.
{"formula": "BaIr4Sn6", "space_group": "I-42m", "property": "optical response and colour of a metal", "method": {"name": "r²SCAN", "program": "dft", "known_error": "In our tests on 21 metals, its reflectance near 633 nm missed the measured one by 4 percentage points in the median, but by 19 to 28 in copper, TiN and AuAl₂, and in an earlier test by 38 in VN."}, "notes": ["The spectrum is that of independent particles, without local fields or spin–orbit coupling. The free electrons' damping isn't calculated, but taken as 0.1 eV. The transitions between bands are smeared by 0.1 eV, and their lifetimes, which would smooth peaks and dips, are left out.", "A reflectance is a flat surface's at normal incidence, and the colour is that of its mirror reflection in daylight. They and ε are means over polarisations. The film is free-standing and has that mean ε, and the sunlight is AM1.5G. The sphere is far smaller than the wavelength, and a value for a range is a mean over photon energy.", "The lowest plasmon is taken as the first energy at which ε₁ rises through zero with an ε₂ under 2, or under 5 if that zero is sharp. The strongest peak of energy loss can lie far higher. Over 8 eV ε₁ often grazes zero, so the plasmon can be many eV wide, and another zero could have counted. Its energy hasn't been tested against measurement."], "structure": {"cell": {"a": 7.116, "c": 9.68}, "sites": [["Ba", "2a", 0, 0, 0], ["Ir", "8i", 0.1756, 0.1756, 0.4165], ["Sn", "4c", 0, 0.5, 0], ["Sn", "8i", 0.1729, 0.1729, 0.6976]], "relaxed_in": "r²SCAN", "starting_structure": "a calculated one from the Open Quantum Materials Database"}, "values": {"unscreened_plasma_energy_of_free_electrons_eV": 2.83, "least_unscreened_plasma_energy_over_polarisations_eV": 1.46, "polarisation_of_plasmon_and_onset": "across c", "lowest_plasmon_eV": 13.74, "interband_onset_eV": null, "reflectance_percent": {"450 nm": 50, "550 nm": 50, "633 nm": 47, "650 nm": 46}, "permittivity_at_633_nm": {"ε1": 21, "ε2": 15}, "interband_ε2": {"0.5 eV": 15, "0.75 eV": 7.2, "1 eV": 8.2, "1.25 eV": 8.0, "1.5 eV": 7.5, "2 eV": 16, "3 eV": 20, "5 eV": 10}, "colour_CIELAB": {"L*": 76, "a*": -1, "b*": 0, "C*": 1}, "sunlight_absorbed_by_an_opaque_piece_percent": 55, "daylight_through_a_10_nm_film_percent": 20, "width_of_hyperbolic_range_eV": 0.2, "absorption_of_a_small_sphere_in_water_um2_per_um3": {"400 to 700 nm": 8.2, "700 to 1350 nm": 3.4}, "mean_interband_ε2_from_800_to_2500_nm": 8.3}, "ground_state": {"method": "r²SCAN", "program": "dft", "energy_above_hull_meV_per_atom": 0, "magnetic_order": "none"}, "notes_on_the_results": {"notes": ["The free electrons' plasma energy is 2.83 eV (3.3 across c and 1.5 along c). The plasmon is given for light polarised across c, where the crystal conducts best. That polarisation's ε₁ first rises through zero at 0.84 eV, but with an ε₂ of 8.5 that is too damped to count as a plasmon. The lowest zero that is sharp, or has little loss, is the plasmon at 13.74 eV.", "Up to 8 eV, the mean ε₂ of the transitions between bands has a local peak of 22 at 2.8 eV. For light polarised across c, the ε₂ of the transitions between bands is already over 1 at 0.3 eV, the lowest energy that is looked at, so no onset is given. A clear window, in which it stays under 1 just above the plasmon, is looked for only where the plasmon lies under 5 eV.", "Between 0.5 and 5 eV, a small sphere of it in water absorbs with its most prominent peak at 0.80 eV, where its cross-section for each volume is 6.6 μm² per μm³ and ε is −2.2 + 8.9i for the polarisation that absorbs most. By 5 eV that cross-section has risen further, to 48. The sphere's plasmon needs ε₁ near −3.5 and a small ε₂.", "From 0.45 eV to 0.65 eV the crystal is hyperbolic: ε₁ is negative for one polarisation and positive for another, and in both larger in size than ε₂. The loss matters least at 0.56 eV, where ε is −25 + 22i across c and 18 + 4.1i along c. Its lower end is set by the negative ε₁, and just beyond it ε is −40 + 40i across c. Its upper end is set by the negative ε₁, and just beyond it ε is −14 + 14i across c."]}, "run_times": {"this_property": ["r²SCAN single point with independent-particle optics (11 atoms, 7×7×7 k-mesh, 177 bands, k·p interpolation between the k-points): 2.6 min on 4 vCPUs (AMD EPYC)."]}}